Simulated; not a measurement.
{"title": "Ge₂H₆(g) → GeH₃* + GeH₃*, at the two atoms of one dimer (bare Si and bare Sb) on otherwise H-covered Si(001)-2×1", "sort": "dissociative adsorption", "process": "epitaxy on Si from the vapour, or its doping, pretreatment or contamination", "equation": "Ge₂H₆(g) → GeH₃* + GeH₃*", "surface": "H-covered Si(001)-2×1: rows of dimers, eight to a cell. Each dangling bond bears H, except at the reacting site. The site is the two atoms of one dimer (Si and Sb), which are bare. What it costs to uncover a site isn't counted. In the equation, * marks a group on the surface.", "molecules": ["digermane"], "series": [{"series": "dissociative adsorption, as the site's atoms change (reaction: Ge₂H₆(g) → GeH₃* + GeH₃*; crystal: Si; face: (001)-2×1; cover of the other sites: H; site: the two atoms of one dimer)", "what_changes": "the site's atoms", "here": "at the two atoms of one dimer (bare Si and bare Sb)"}, {"series": "dissociative adsorption, as the reaction changes (crystal: Si; face: (001)-2×1; cover of the other sites: H; at the two atoms of one dimer (bare Si and bare Sb))", "what_changes": "the reaction", "here": "Ge₂H₆(g) → GeH₃* + GeH₃*"}], "method": {"slab": "The slab has 7 atomic layers, and was built at the bulk's r²SCAN+rVV10 lattice constants. Its lowest two layers are held, as is the underside's ending of H. The top's reconstruction and cover were chosen, and weren't tested against others. For this record DFT relaxed all but the 64 held atoms of the slab's 158 (Si₁₁₁SbH₄₆), in a periodic cell of 15.37 by 15.37 Å at 90° (2.36 nm²) that is 27.5 Å high.", "dft": "Plane-wave PAW DFT in our DFT code, with a cutoff of 510 eV (around which the plane waves fade out), the single k-point (0.25, 0.25), Gaussian smearing of 0.02 eV and a dipole correction. Each gas is one molecule in a box, at the same cutoff. Structures were converged on r²SCAN+rVV10's own forces, to 0.03 eV/Å unless a doubt says otherwise, by our optimiser, in which a learned potential only chooses the next point. Each energy is then a single point with a search for lower electronic states, magnetic ones included. The values in HSE06-D3(BJ), rev-vdW-DF2 and RPBE are such single points on r²SCAN+rVV10's structures, and not those methods' own minima or saddles. RPBE has no dispersion term, so can put a state that dispersion binds, as it does a large adsorbed molecule, far too high.", "search": "Paths were searched with the potential PET-MAD (PET-MAD-S 1.6, learned from r²SCAN without spin), with D3(BJ) added. From 2 choices of reacting atoms it relaxed 96 poses with the bonds half made, tried to climb from 12 of them to saddles, and drove the bonds from 26 other starts, and found 3 paths, repeats included. The choices were of these sorts: GeH₃ goes to the Si atom and GeH₃ to the Sb atom; GeH₃ goes to the Sb atom and GeH₃ to the Si atom. 3 of the lowest paths were then tried in DFT. The record gives one that runs downhill from the gas if there is one, and otherwise the lowest, preferring those without side reactions. Each saddle has a negative curvature in DFT, and was followed down on both sides. A lower path, or another reaction altogether, may exist. Any barrier between the gas and the path's start wasn't searched for in DFT.", "clusters": "A value “on a cluster” is the slab's in HSE06-D3(BJ), plus the named method's less HSE06-D3(BJ)'s on H18Ge2SbSi8, which is cut from each structure around the reacting atoms, with H on its 12 cut bonds. A gas is its own cluster. Those runs are our DFT code's, all-electron and scalar-relativistic, with the functionals in x2c-TZVPPall with added diffuse functions, and with no counterpoise correction. Whatever the cluster leaves out, such as most of a molecule's binding by dispersion, stays the hybrid's. As a test of the cut, the change from r²SCAN+rVV10 to HSE06-D3(BJ) in the barrier differs by 0.01 eV between cluster and slab, or 3% of that value.", "zero_point_terms": "They are harmonic, from the vibrations of 16 atoms at and around the reacting bonds, with all the others held. Each is for r²SCAN+rVV10's own states, and needn't suit a method whose value is between others.", "warnings": "The optimiser's points go through the program's interface for dynamics, which can warn of a trajectory's energy whenever the search jumps to an unrelated structure. A real change of electronic state at a given structure shows against its single point, and is then listed as a doubt."}, "known_errors": ["This sort of step missed our check against measurements. Against 3 measured activation energies of hydrides' and HCl's sticking on Si(001) and Ge(001), with zero-point terms added and the lowest of our mechanisms for each, r²SCAN+rVV10 was off by 0.33 eV on average (98% of their mean size), and too low in each. On the same structures the error was 0.26 eV (77%) in HSE06-D3(BJ), 0.21 eV (62%) in rev-vdW-DF2, 0.19 eV (57%) in RPBE. An apparent activation energy of sticking is only a rough measure of the saddle's energy from the gas.", "In 94 random steps of this kind, a second search with two to four times the tries found a path more than 0.1 eV lower, or one with no barrier, in 6, where barriers averaged 1.0 eV. Six slower ones hadn't ended, and neither search can find a mechanism that wasn't among its routes.", "On our structures, mostly of non-metals, VASP's single points repeated 133 of r²SCAN+rVV10's barriers to 0.008 eV on average (1% of their mean size), and 159 reaction energies to 0.012 eV (1%). A finer k-mesh moved such values by under 0.01 eV on average (under 1%), and by 0.17 eV at most.", "Energies are electronic ones, extrapolated to no smearing, with no zero-point, thermal or entropy terms and no spin–orbit coupling. They hold for this slab and coverage, and the slab's size wasn't varied for this case."], "doubts": ["Some of these results are doubtful; see the notes after them."], "reacting_bonds": {"site_and_mechanism": "GeH₃ goes to the Si atom and GeH₃ to the Sb atom", "bonds_to_form": ["Ge159–Si11", "Ge160–Sb12"], "bonds_to_break": ["Ge159–Ge160"]}, "outcome": "One saddle was found on the path.", "values": [{"quantity": "barrier, with further reactions", "definition": "The energy of the saddle less that of the path's start. It isn't that of the equation as written, since other bonds have changed too (in the saddle, Sb12–Si39 and Sb12–Si43 parted; in the path's start, Sb12–Si39 and Sb12–Si43 parted).", "eV": {"r²SCAN+rVV10": 0.54, "HSE06-D3(BJ)": 0.59, "rev-vdW-DF2": 0.49, "RPBE": 0.68, "ωB97M-V on a cluster": 0.69}, "agreement": "The slab's 3 methods with dispersion span 0.10 eV, or 19% of r²SCAN+rVV10's value.", "zero_point_term_to_add_eV": {"r²SCAN+rVV10": -0.06}}, {"quantity": "saddle's energy from the gas, with further reactions", "definition": "The energy of the saddle less that of the reactants apart. It's negative where the saddle lies below the gas's level. It isn't that of the equation as written, since other bonds have changed too (in the saddle, Sb12–Si39 and Sb12–Si43 parted; in the surface before the step, Sb12–Si39 and Sb12–Si43 parted).", "eV": {"r²SCAN+rVV10": 0.21, "HSE06-D3(BJ)": 0.07, "rev-vdW-DF2": 0.16, "RPBE": 0.93, "ωB97M-V on a cluster": 0.23}, "agreement": "The slab's 3 methods with dispersion agree on the sign, and span 0.14 eV, or 67% of r²SCAN+rVV10's value. RPBE, without dispersion, has the same sign as r²SCAN+rVV10.", "zero_point_term_to_add_eV": {"r²SCAN+rVV10": -0.05}}, {"quantity": "reverse barrier, with further reactions", "definition": "The energy of the saddle less that of the path's end. It isn't that of the equation as written, since other bonds have changed too (in the saddle, Sb12–Si39 and Sb12–Si43 parted; in the path's end, Sb12–Si39 and Sb12–Si43 parted).", "eV": {"r²SCAN+rVV10": 0.66, "HSE06-D3(BJ)": 0.68, "rev-vdW-DF2": 0.62, "RPBE": 0.74, "ωB97M-V on a cluster": 0.68}, "agreement": "The slab's 3 methods with dispersion span 0.06 eV, or 9% of r²SCAN+rVV10's value.", "zero_point_term_to_add_eV": {"r²SCAN+rVV10": -0.04}}, {"quantity": "largest rise, with further reactions", "definition": "Each method's own largest rise from one state to a later one, between the reactants and the products, among the states that it calculated. In r²SCAN+rVV10 it's from the path's start to the saddle. It isn't that of the equation as written, since other bonds have changed too (in the saddle, Sb12–Si39 and Sb12–Si43 parted; in the path's start, Sb12–Si39 and Sb12–Si43 parted).", "eV": {"r²SCAN+rVV10": 0.54, "HSE06-D3(BJ)": 0.59, "rev-vdW-DF2": 0.49, "RPBE": 0.93, "ωB97M-V on a cluster": 0.69}, "agreement": "The slab's 3 methods with dispersion span 0.10 eV, or 19% of r²SCAN+rVV10's value.", "zero_point_term_to_add_eV": {"r²SCAN+rVV10": -0.06}}, {"quantity": "reaction energy, with further reactions", "definition": "The energy of the path's end less that of the reactants apart. It's negative where the step releases energy. The product is the minimum in which this path ends, and may not be the lowest. It isn't that of the equation as written, since other bonds have changed too (in the path's end, Sb12–Si39 and Sb12–Si43 parted; in the surface before the step, Sb12–Si39 and Sb12–Si43 parted).", "eV": {"r²SCAN+rVV10": -0.45, "HSE06-D3(BJ)": -0.62, "rev-vdW-DF2": -0.46, "RPBE": 0.19, "ωB97M-V on a cluster": -0.45}, "agreement": "The slab's 3 methods with dispersion agree on the sign, and span 0.17 eV, or 38% of r²SCAN+rVV10's value. RPBE, without dispersion, has the opposite sign to r²SCAN+rVV10.", "zero_point_term_to_add_eV": {"r²SCAN+rVV10": 0.0}}], "notes": ["Where two minima follow each other on the path, the saddle between them wasn't located. They can differ in conformation or in bonding.", "No rate is given, since the barrier or the vibrations that were calculated don't support one."], "states": {"about": "All of these are r²SCAN+rVV10's, unless a key names another method. An atom's number is its place in the cell, and a bonded neighbour is any atom within about 1.3 times the sum of the covalent radii, which at a saddle can be a mere contact. Energies count from the surface before the step, with any arriving gas far away. An imaginary wavenumber is from DFT's curvature along a direction that the optimiser's model gave, so its size is a lower limit. Stiff vibrations are the harmonic ones above 1300 cm⁻¹, of the atoms around the reacting bonds alone. Bader's charges are left out where their basins were doubtful, and on a slab with covalent bonds between like atoms, where their signs can mislead. Löwdin's are on another scale, and are too positive by the electrons that their orbitals miss, as their mean shows. Atoms' moments are Hirshfeld's. A slab's gap and edges are those of the whole thin slab at its k-points, surface states and underside included, so they aren't the material's own. Those points omit Γ, so they can overstate even the slab's gap, and serve only to compare states. Where a molecule has no bound empty level, its LUMO is a state of its box. The dipole is the whole cell's, and is positive where its positive end is on top.", "in_order": [{"state": "the surface before the step", "is": "a minimum", "bonded_neighbours_Å": {"Si11": "Si27 2.34, Si23 2.34, Sb12 2.66", "Sb12": "Si24 2.61, Si28 2.61, Si11 2.66"}, "loewdin_charges_e": {"Si11": 0.02, "Sb12": 0.1, "mean of all atoms": 0.04}, "moments_muB": {"cell": 1.0, "Si11": 0.61}, "gap_eV": {"r²SCAN+rVV10": 1.26, "HSE06-D3(BJ)": 1.57}, "band_edges_from_the_vacuum_eV": {"r²SCAN+rVV10": {"highest_filled": -5.11, "lowest_empty": -3.85}, "HSE06-D3(BJ)": {"highest_filled": -5.28, "lowest_empty": -3.71}}, "dipole_e_Å": 0.17}, {"state": "the arriving gas", "is": "a molecule of Ge₂H₆", "lengths_Å": {"Ge159–Ge160": 2.4}, "stiff_vibrations_per_cm": [2136, 2141, 2145, 2146, 2155, 2156], "bonded_neighbours_Å": {"Ge159": "H166 1.52, H165 1.52, H164 1.52, Ge160 2.40", "Ge160": "H162 1.52, H163 1.52, H161 1.52, Ge159 2.40"}, "loewdin_charges_e": {"Ge159": 0.28, "Ge160": 0.28, "mean of all atoms": 0.04}, "homo_lumo_gap_eV": {"r²SCAN+rVV10": 6.99, "HSE06-D3(BJ)": 7.16}}, {"state": "the path's start", "is": "a minimum", "energy_eV": -0.33, "lengths_Å": {"Ge159–Si11": 4.24, "Ge160–Sb12": 4.45, "Ge159–Ge160": 2.4}, "stiff_vibrations_per_cm": [2110, 2119, 2129, 2135, 2138, 2145], "bonded_neighbours_Å": {"Si11": "Si27 2.34, Si23 2.34, Sb12 2.65", "Sb12": "Si28 2.61, Si24 2.61, Si11 2.65", "Ge159": "H165 1.53, H166 1.53, H164 1.53, Ge160 2.40", "Ge160": "H163 1.52, H162 1.53, H161 1.53, Ge159 2.40"}, "loewdin_charges_e": {"Si11": 0.02, "Sb12": 0.1, "Ge159": 0.25, "Ge160": 0.26, "mean of all atoms": 0.04}, "moments_muB": {"cell": 1.0, "Si11": 0.56}, "gap_eV": {"r²SCAN+rVV10": 1.24, "HSE06-D3(BJ)": 1.55}, "dipole_e_Å": 0.2}, {"state": "intermediate 1", "is": "a minimum", "energy_eV": -0.33, "lengths_Å": {"Ge159–Si11": 3.62, "Ge160–Sb12": 4.3, "Ge159–Ge160": 2.41}}, {"state": "the saddle", "is": "a saddle", "energy_eV": 0.21, "lengths_Å": {"Ge159–Si11": 2.56, "Ge160–Sb12": 3.92, "Ge159–Ge160": 2.55}, "angles_deg": {"Ge160–Ge159–Si11": 87, "Ge159–Ge160–Sb12": 88}, "imaginary_wavenumber_per_cm": 65, "stiff_vibrations_per_cm": [1646, 2049, 2078, 2083, 2124, 2139], "bonded_neighbours_Å": {"Si11": "Si27 2.35, Si23 2.35, Ge159 2.56, Sb12 2.68", "Sb12": "Si28 2.61, Si24 2.61, Si11 2.68", "Ge159": "H166 1.54, H165 1.54, H164 1.60, Ge160 2.55, Si11 2.56", "Ge160": "H163 1.53, H162 1.53, H161 1.53, Ge159 2.55"}, "loewdin_charges_e": {"Si11": 0.07, "Sb12": 0.08, "Ge159": 0.19, "Ge160": 0.29, "mean of all atoms": 0.04}, "moments_muB": {"cell": 1.0, "Ge160": 0.25, "Si11": 0.22, "H164": 0.12}, "gap_eV": {"r²SCAN+rVV10": 0.77, "HSE06-D3(BJ)": 1.09}, "dipole_e_Å": 0.22}, {"state": "the path's end", "is": "a minimum", "energy_eV": -0.45, "lengths_Å": {"Ge159–Si11": 2.38, "Ge160–Sb12": 2.76, "Ge159–Ge160": 4.01}, "stiff_vibrations_per_cm": [2077, 2115, 2118, 2126, 2131, 2138], "bonded_neighbours_Å": {"Si11": "Si23 2.35, Si27 2.35, Ge159 2.38, Sb12 2.65", "Sb12": "Si24 2.61, Si11 2.65, Si28 2.79, Ge160 2.76", "Ge159": "H166 1.53, H165 1.53, H164 1.53, Si11 2.38", "Ge160": "H162 1.53, H163 1.53, H161 1.53, Sb12 2.76"}, "loewdin_charges_e": {"Si11": 0.04, "Sb12": 0.19, "Ge159": 0.23, "Ge160": 0.19, "mean of all atoms": 0.04}, "moments_muB": {"cell": 1.0, "Si28": 0.26, "Ge160": 0.24, "Sb12": 0.16}, "gap_eV": {"r²SCAN+rVV10": 0.67, "HSE06-D3(BJ)": 0.91}, "dipole_e_Å": 0.19}]}, "structures": {"about": "Positions in Å of the reacting groups and the atoms that hold them, with the vacuum along +z. The slab is periodic in its plane, so two bonded atoms may be printed a cell apart. The minima and saddles are r²SCAN+rVV10's.", "the path's start": "Si11 8.36 7.69 14.96; Sb12 10.97 7.69 15.44; Si23 7.79 5.75 13.78; Si24 11.42 5.75 13.76; Si27 7.79 9.62 13.77; Si28 11.42 9.63 13.75; Ge159 5.96 5.67 17.81; Ge160 8.11 6.41 18.59; H161 8.27 6.03 20.06; H162 9.24 5.75 17.79; H163 8.26 7.92 18.46; H164 5.82 5.85 16.30; H165 5.76 4.20 18.15; H166 4.86 6.48 18.49", "the saddle": "Si11 8.37 7.69 14.97; Sb12 11.01 7.69 15.43; Si23 7.81 5.76 13.75; Si24 11.43 5.74 13.75; Si27 7.80 9.62 13.75; Si28 11.42 9.63 13.75; Ge159 6.62 7.43 16.82; Ge160 8.55 6.81 18.36; H161 7.93 6.30 19.66; H162 9.42 5.72 17.73; H163 9.41 8.05 18.63; H164 5.89 7.90 15.47; H165 5.86 6.11 17.00; H166 6.05 8.52 17.75", "the path's end": "Si11 8.25 7.67 15.03; Sb12 10.85 7.62 15.50; Si23 7.78 5.74 13.78; Si24 11.41 5.71 13.80; Si27 7.81 9.60 13.76; Si28 11.45 9.68 13.72; Ge159 7.08 7.82 17.10; Ge160 10.68 6.23 17.88; H161 9.58 5.18 18.03; H162 12.04 5.58 18.13; H163 10.47 7.33 18.92; H164 5.91 8.79 16.93; H165 6.53 6.46 17.54; H166 7.99 8.36 18.21"}, "notes_on_the_results": {"doubts": ["As the surface before the step was relaxed, Sb12–Si39 and Sb12–Si43 parted, so it may differ from its description.", "Another proposed path, which might be lower, came to nothing in DFT. It reacted in another way first."]}, "run_times": ["relaxations with the learned potential PET-MAD and D3(BJ) (158 atoms): 91 s on 8 vCPUs (AMD EPYC).", "search for the step's paths with the learned potential PET-MAD and D3(BJ) (166 atoms): 7,020 s on 16 vCPUs (AMD EPYC).", "r²SCAN+rVV10 relaxation in our DFT code, with the learned potential PET-MAD choosing the steps, 3 runs (158 to 166 atoms): 284 to 665 s each on 16 vCPUs (AMD EPYC).", "r²SCAN+rVV10 single point in our DFT code, with a search for lower electronic states, 7 runs (158 to 166 atoms): 178 to 400 s each on 16 vCPUs (AMD EPYC, Intel Xeon).", "r²SCAN+rVV10 relaxation of a molecule in our DFT code, with the learned potential PET-MAD choosing the steps (8 atoms): 21 s on 8 vCPUs (AMD EPYC).", "r²SCAN+rVV10 single point of a molecule in our DFT code, with a search for lower electronic states (8 atoms): 20 s on 8 vCPUs (AMD EPYC).", "r²SCAN+rVV10 search for saddles and their ends in our DFT code, with the learned potential PET-MAD choosing the steps (166 atoms): 16,319 s on 16 vCPUs (AMD EPYC).", "rev-vdW-DF2 single point of a molecule in our DFT code, with a search for lower electronic states (8 atoms): 14 s on 8 vCPUs (AMD EPYC).", "RPBE single point of a molecule in our DFT code, with a search for lower electronic states (8 atoms): 6 s on 8 vCPUs (AMD EPYC).", "HSE06-D3(BJ) single point of a molecule in our DFT code, with a search for lower electronic states (8 atoms): 18 s on 8 vCPUs (AMD EPYC).", "rev-vdW-DF2 single point in our DFT code, with a search for lower electronic states (158 atoms): 101 s on 16 vCPUs (AMD EPYC).", "RPBE single point in our DFT code, with a search for lower electronic states (158 atoms): 80 s on 16 vCPUs (AMD EPYC).", "HSE06-D3(BJ) single point in our DFT code, with a search for lower electronic states (158 atoms): 26 s on one H200.", "rev-vdW-DF2 single points on 3 structures in our DFT code, with a search for lower electronic states (166 atoms): 839 s on 16 vCPUs (AMD EPYC).", "RPBE single points on 3 structures in our DFT code, with a search for lower electronic states (166 atoms): 591 s on 16 vCPUs (AMD EPYC).", "HSE06-D3(BJ) single points on 3 structures in our DFT code, with a search for lower electronic states (166 atoms): 59 s on one H200.", "r²SCAN+rVV10 force constants by finite differences in our DFT code, 4 runs (158 to 166 atoms): 1,767 to 4,399 s each on 16 vCPUs (AMD EPYC, Intel Xeon).", "r²SCAN+rVV10 force constants by finite differences in our DFT code (8 atoms): 106 s on 8 vCPUs (AMD EPYC).", "search for the lowest product with the learned potential PET-MAD and D3(BJ) (166 atoms): 326 s on 16 vCPUs (AMD EPYC).", "single points of a molecule or a capped cluster in HSE06-D3(BJ), ωB97M-V, r²SCAN+rVV10, in a triple-zeta basis, in our DFT code, 5 runs (8 to 29 atoms): 7 to 125 s each on 8 vCPUs (AMD EPYC, Intel Xeon)."]}